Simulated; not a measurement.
{"formula": "Rb2Ga2O(BO3)2", "space_group": "P2_1/c", "property": "surface energy and band edges", "of": {"face": "(0 1 0)", "termination": "O, with 2 O at 0.12 Å beneath it as cut"}, "method": {"name": "r²SCAN on a slab, with HSE06 for the band edges that are marked so", "program": "dft", "known_error": "In our tests on ten faces, ionisation energies were on average 0.4 eV off in HSE06 and 0.8 in r²SCAN, and up to 1.1 and 1.7 too low (MgO), and seven faces' affinities 0.3 and 0.4 eV off on average, and up to 0.9 and 1.2; the surface energy is untested."}, "notes": ["The band edges are the crystal's own, and leave out the face's states in the gap.", "The cut breaks 9.9 Rb–O (2.93 to 3.40 Å) and 3.9 Ga–O (1.83 to 1.85 Å) bonds per nm², for the two new faces together.", "The slab is bare and stoichiometric. A learned potential (PET-OMat) chose its cut and starting positions, from which r²SCAN relaxed it, with its middle held. A reconstruction may have been missed.", "The remaining notes are on the crystal's structure and ground state.", "The gap in r²SCAN is typically 20 to 30% too narrow, by our tests."], "values": {"surface_energy_J_per_m2": 0.85, "ionisation_energy_eV": 6.72, "electron_affinity_eV": 2.28, "ionisation_energy_hse06_eV": 7.58, "electron_affinity_hse06_eV": 1.97, "gap_at_face_eV": 2.72, "filled_surface_states_above_valence_top_eV": 1.72, "tensile_surface_stress_averaged_over_directions_N_per_m": -0.1, "outer_atoms_move_out_from_slab_middle_A": {"O": -0.19}}, "structure": {"cell": {"a": 8.743, "b": 7.805, "c": 11.949, "beta": 104.01}, "sites": [["Rb", "4e", 0.0316, 0.1262, 0.1261], ["Rb", "4e", 0.4414, 0.6213, 0.8472], ["Ga", "4e", 0.186, 0.5659, 0.1339], ["Ga", "4e", 0.3464, 0.1206, 0.8875], ["B", "4e", 0.1545, 0.0937, 0.4131], ["B", "4e", 0.3137, 0.6322, 0.5615], ["O", "4e", 0.0178, 0.0041, 0.3674], ["O", "4e", 0.1878, 0.7053, 0.5947], ["O", "4e", 0.2116, 0.1994, 0.3408], ["O", "4e", 0.2422, 0.0705, 0.5239], ["O", "4e", 0.2881, 0.027, 0.0122], ["O", "4e", 0.3247, 0.5352, 0.2722], ["O", "4e", 0.4549, 0.7177, 0.58]], "relaxed_in": "r²SCAN", "starting_structure": "a measured one from the Crystallography Open Database", "slab": {"atoms": 156, "thickness_A": 23.4, "surface_cell": {"a": 8.74, "b": 11.95, "gamma": 104.0}}}, "ground_state": {"method": "r²SCAN", "program": "dft", "energy_above_hull_meV_per_atom": 0, "magnetic_order": "none"}, "run_times": {"this_property": ["The learned potential PET-OMat, first guess at the structure, which DFT may not use (52 atoms): 16 s on 4 vCPUs (AMD EPYC).", "The learned potential PET-OMat, screening and relaxations of candidate slabs, 4 runs: from 3.7 min (at most 128 atoms, 1 face) to 20 min (at most 128 atoms, 9 faces) on 16 vCPUs, summing to 48 min.", "r²SCAN relaxation in a fixed cell, 8 runs (cell with vacuum): from 24 s (52 atoms, 6 k-points, 7 steps) to 5.4 min (156 atoms, 4 k-points, 8 steps) on 16 vCPUs, summing to 21 min.", "r²SCAN single point, 12 runs: from 13 s (52 atoms, 18 k-points) to 2.5 min (156 atoms, 6 k-points, cell with vacuum) on 16 vCPUs, summing to 13 min.", "r²SCAN single point with band energies, 5 runs: from 17 s (52 atoms, 12 k-points, bands at 1 k-point) to 4.8 min (156 atoms, 6 k-points, bands at 17 k-points, cell with vacuum) on 16 vCPUs (Intel Xeon), summing to 16 min.", "r²SCAN single point with band energies (52 atoms, 8 k-points, bands at 1 k-point): 16 s on 4 vCPUs (AMD EPYC).", "HSE06 single point (52 atoms, 8 k-points): 31 s on 32 vCPUs (Intel Xeon).", "HSE06 single point (104 atoms, 4 k-points, cell with vacuum): 5.8 min on 16 vCPUs (Intel Xeon).", "Together these used 28 vCPU-hours.", "These runs were for 4 cuts of its faces together."]}}